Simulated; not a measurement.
{"formula": "BaPtS2", "space_group": "Cmcm", "property": "Seebeck coefficient against doping and temperature", "of": {"carriers": "electrons"}, "method": {"name": "Boltzmann equation at a constant relaxation time, on HSE06's bands with spin–orbit coupling, as our own script fitted them to its levels and r²SCAN's", "program": "The DFT code and BoltzTraP2 26.3.1", "known_error": "In our tests on 16 doped crystals with gaps under 1 eV in r²SCAN, it missed 66 measured coefficients by 20 μV/K in the median, and nine in ten by under 70."}, "notes": ["BoltzTraP2 interpolated the bands from 445 k-points that symmetry leaves distinct, and misses further points near the edges by about 1 meV.", "Each mass is that of one parabolic band with as many electrons and the same conductivity or Seebeck coefficient. Those are of the electrons alone, and count the undoped crystal's own among them.", "The values without an axis are for grains of all orientations side by side.", "While one sign of carrier conducts, the coefficient depends on how the relaxation time changes with energy, and not on its length. The second set of values has scattering in proportion to the density of states, which in doped crystals missed measurements by more, nearly always falling short, and sometimes had the wrong sign.", "Doping only moves the Fermi level in the static crystal's bands, which is crude at 10²¹ per cm³. Phonon drag and polarons are left out, and whether the crystal can be so doped or so heated isn't calculated."], "caution": "Some of these results are doubtful; see the notes after them.", "structure": {"cell": {"a": 6.713, "b": 10.636, "c": 5.701}, "sites": [["Ba", "4c", 0, 0.3483, 0.25], ["Pt", "4a", 0, 0, 0], ["S", "8g", 0.238, 0.095, 0.25]], "relaxed_in": "r²SCAN+rVV10", "starting_structure": "a calculated one from the Alexandria database"}, "values": {"net_doping_per_cm3": [1e+18, 1e+19, 1e+20, 1e+21], "seebeck_coefficient_microvolt_per_K": {"300 K": [-431, -240, -112, -70], "600 K": [-592, -399, -237, -112], "900 K": [-410, -486, -305, -138]}, "seebeck_coefficient_with_scattering_by_density_of_states_microvolt_per_K": {"300 K": [-370, -182, -35, -49], "600 K": [-471, -276, -103, -65], "900 K": [-449, -354, -174, -85]}, "seebeck_coefficient_by_axis_microvolt_per_K": {"a": {"300 K": [-431, -241, -126, -76], "600 K": [-618, -424, -264, -118], "900 K": [-650, -512, -324, -144]}, "b": {"300 K": [-432, -240, -94, -51], "600 K": [-554, -359, -188, -86], "900 K": [-609, -442, -257, -114]}, "c": {"300 K": [-430, -240, -114, -71], "600 K": [-595, -402, -241, -114], "900 K": [-263, -485, -309, -140]}}, "conductivity_over_relaxation_time_1e18_per_ohm_m_s": {"300 K": [0.048, 0.48, 4.3, 39], "600 K": [0.043, 0.43, 4.1, 37], "900 K": [0.066, 0.4, 3.9, 36]}, "conductivity_over_relaxation_time_by_axis_1e18_per_ohm_m_s": {"a": {"300 K": [0.034, 0.34, 3.1, 39], "600 K": [0.034, 0.34, 3.4, 38], "900 K": [0.05, 0.35, 3.5, 36]}, "b": {"300 K": [0.036, 0.35, 3.2, 14], "600 K": [0.028, 0.28, 2.4, 14], "900 K": [0.029, 0.21, 1.9, 13]}, "c": {"300 K": [0.075, 0.73, 6.7, 63], "600 K": [0.068, 0.67, 6.5, 61], "900 K": [0.12, 0.64, 6.2, 58]}}, "undoped_seebeck_coefficient_microvolt_per_K": {"600 K": -109, "900 K": -94}, "undoped_seebeck_coefficient_with_scattering_by_density_of_states_microvolt_per_K": {"600 K": -639, "900 K": -344}, "undoped_seebeck_coefficient_by_axis_microvolt_per_K": {"a": {"600 K": -747, "900 K": -629}, "b": {"600 K": -892, "900 K": -660}, "c": {"600 K": 188, "900 K": 124}}, "undoped_conductivity_over_relaxation_time_1e18_per_ohm_m_s": {"600 K": 0.0014, "900 K": 0.051}, "undoped_conductivity_over_relaxation_time_by_axis_1e18_per_ohm_m_s": {"a": {"600 K": 0.0007, "900 K": 0.028}, "b": {"600 K": 0.00052, "900 K": 0.015}, "c": {"600 K": 0.0029, "900 K": 0.11}}, "undoped_carriers_of_each_sign_per_cm3": {"600 K": 1.8e+16, "900 K": 7.3e+17}, "fermi_level_above_the_conduction_band_bottom_eV": {"300 K": [-0.06, 0.0, 0.11, 0.27], "600 K": [-0.2, -0.07, 0.07, 0.26], "900 K": [-0.34, -0.19, 0.0, 0.24]}, "conductivity_mass_in_electron_masses": {"300 K": [0.59, 0.59, 0.65, 0.73], "600 K": [0.65, 0.65, 0.68, 0.75], "900 K": [0.71, 0.71, 0.73, 0.79]}, "seebeck_mass_in_electron_masses": {"300 K": [0.62, 0.63, 0.89, 2.4], "600 K": [1.1, 1.1, 1.4, 2.1], "900 K": [1.5, 1.5, 1.6, 1.8]}, "highest_power_factor_over_relaxation_time_1e10_W_per_m_K2_s": {"300 K": 22, "600 K": 49, "900 K": 70}, "doping_at_that_power_factor_per_cm3": {"300 K": 6e+20, "600 K": 7e+20, "900 K": 8e+20}, "seebeck_coefficient_at_that_power_factor_microvolt_per_K": {"300 K": -93, "600 K": -132, "900 K": -158}, "with_a_coefficient_of_at_least_100_microvolt_per_K": {"highest_power_factor_over_relaxation_time_1e10_W_per_m_K2_s": {"300 K": 21}, "doping_at_that_power_factor_per_cm3": {"300 K": 5e+20}, "seebeck_coefficient_at_that_power_factor_microvolt_per_K": {"300 K": -101}}, "gap_of_these_bands_eV": 0.92}, "ground_state": {"method": "r²SCAN+rVV10", "program": "dft", "energy_above_hull_meV_per_atom": 77, "magnetic_order": "none"}, "notes_on_the_results": {"notes": ["The bands are r²SCAN's, corrected by a fit to HSE06's own levels at 45 k-points. Near the edges the fit misses a point that is left out of it by about 1 meV, on average.", "The bands have a gap of 0.92 eV, against a gap of 0.21 eV in r²SCAN with spin–orbit coupling. HSE06 was made self-consistent on a thin k-mesh, which can widen a narrow gap by about 0.05 eV.", "Within 0.3 eV of their bottom, the conduction bands have minima at Γ (one valley) and at a point near k = (0.47, 0.11, 0.29) (4 valleys, 0.19 eV higher). Here k is in the reciprocal axes of the conventional cell. Valleys with a barrier of under 15 meV between them count as one.", "The undoped crystal's own electrons and holes change the coefficient by 10 μV/K or more up to 10¹⁸ per cm³ at 900 K, and the second set's often at heavier doping and lower temperature too. Those values hang on the gap, and on giving electrons and holes the same relaxation time.", "The undoped values hang on the gap, and the coefficient above all on the assumption that electrons and holes have the same relaxation time. At 600 K they hold only for a perfect crystal, since a real one's defects can outnumber so few carriers. At 300 K the gap is too wide for the sums to give them.", "The highest power factor is sought among the dopings of 10¹⁷ to 10²¹ per cm³ that give the coefficient the carriers' own sign, and leave the Fermi level within 0.5 eV of the gap. At 300 K its coefficient is under 100 μV/K in size, so the carriers' own conduction of heat would leave a poor thermoelectric.", "The remaining notes are on the crystal's structure and ground state.", "In r²SCAN+rVV10, a gap as narrow as this crystal's is often half the real one, or less."]}, "run_times": {"this_property": ["r²SCAN single point, 2 runs (8 atoms): 6 s (48 k-points) and 10 s (192 k-points) on 4 vCPUs (AMD EPYC).", "r²SCAN single point with band energies, 2 runs (8 atoms, 120 k-points): 8 s (bands at 5 k-points) and 20 s (bands at 108 k-points) on 4 vCPUs (AMD EPYC).", "r²SCAN+SOC single point with band energies, 8 runs (8 atoms, 105 k-points): from 5 s (bands at 8 k-points) to 41 s (bands at 98 k-points) on 16 vCPUs, summing to 2.9 min.", "Gaussian-process model of a hybrid's correction to the bands, 3 runs: 1 s each on 4 vCPUs (Intel Xeon), summing to 3 s.", "HSE06+SOC single point with band energies, 2 runs (8 atoms, 3×3×3 k-mesh, light settings): 99 s (bands at 16 k-points) and 2.6 min (bands at 21 k-points) on 16 vCPUs (Intel Xeon).", "BoltzTraP2, band interpolation and Boltzmann transport (8 atoms, 5 bands, 445 irreducible k-points): 7 s on 4 vCPUs (Intel Xeon).", "BoltzTraP2, band interpolation and search for valleys (8 atoms, 5 bands, 445 irreducible k-points): 5 s on 4 vCPUs (Intel Xeon).", "Together these used 1.9 vCPU-hours."]}}